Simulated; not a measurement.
{"formula": "Sr3PdIn3", "space_group": "C2/m", "property": "plasma frequency and Fermi velocity", "method": {"name": "r²SCAN", "program": "The DFT code and BoltzTraP2 26.3.1", "known_error": "In our tests on 28 metals, its plasma frequencies missed the measured ones by 13% in the median and were mostly too high, most of all in the magnets Fe and FeSn, at 1.7 and 2.6 times the measured."}, "notes": ["BoltzTraP2 interpolated the bands from 2998 irreducible k-points. The sums over the Fermi surface are at 300 K, without spin–orbit coupling. The plasma frequency is Drude's, unscreened. All electrons are taken to have one mean free path λ, which isn't calculated. Correlations that make electrons heavier are left out."], "structure": {"cell": {"a": 12.396, "b": 4.375, "c": 16.909, "beta": 106.89}, "sites": [["Sr", "4i", 0.0129, 0, 0.388], ["Sr", "4i", 0.1152, 0, 0.9223], ["Sr", "4i", 0.2399, 0, 0.2395], ["Pd", "4i", 0.2888, 0, 0.6213], ["In", "4i", 0.32, 0, 0.4603], ["In", "4i", 0.3949, 0, 0.9208], ["In", "4i", 0.4747, 0, 0.7647]], "relaxed_in": "r²SCAN", "starting_structure": "a calculated one from the Alexandria database"}, "values": {"plasma_frequency_eV": 3.15, "rms_fermi_velocity_1e5_m_per_s": 4.74, "resistivity_times_mean_free_path_1e-16_ohm_m2": 25.9, "lowest_plasma_frequency_eV": 1.73, "highest_plasma_frequency_eV": 4.74, "resistivity_times_mean_free_path_along_best_axis_1e-16_ohm_m2": 12.7, "resistivity_times_mean_free_path_along_worst_axis_1e-16_ohm_m2": 63.7}, "ground_state": {"method": "r²SCAN", "program": "dft", "energy_above_hull_meV_per_atom": 29, "magnetic_order": "none"}, "notes_on_the_results": {"notes": ["The plasma frequency is 4.74 eV along b, 2.07 at 3° from [101] and 1.73 at 15° from [10−1], with a root mean square of 3.15. On their own k-mesh, these sums have 0.53 states per eV and atom at the Fermi level.", "The resistivity times λ is 12.7 × 10⁻¹⁶ Ω m² along b, 46.9 at 3° from [101] and 63.7 at 21° from [10−1], with a harmonic mean of 25.9."]}, "run_times": {"this_property": ["r²SCAN single point with band energies, 11 runs (14 atoms, 120 k-points): from 20 s (bands at 64 k-points) to 83 s (bands at 999 k-points) on 16 vCPUs (AMD EPYC), summing to 11 min.", "BoltzTraP2, band interpolation and Boltzmann transport, 5 runs (14 atoms, 9 bands): from 3 s (138 irreducible k-points) to 46 s (2,998 irreducible k-points) on 4 vCPUs (AMD EPYC), summing to 62 s.", "Together these used 2.9 vCPU-hours."]}}